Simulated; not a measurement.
{"formula": "KCeF5", "space_group": "Immm", "property": "electric field gradients and quadrupole couplings", "method": {"name": "r²SCAN", "program": "dft", "known_error": "In our tests on 74 crystals, 83 quadrupole couplings of various elements lay typically 10% from the measured ones, and within 25% four times in five, though small ones can be far off."}, "notes": ["The gradients are for atoms at rest. Vzz is the tensor's principal value of largest size. A coupling is the size of eQVzz/h, for the isotope's tabulated quadrupole moment Q (Stone, IAEA, INDC(NDS)-0833, 2021). A site's number counts its element's sites in the structure's order.", "Spin–orbit coupling is left out, which can move the gradients at and beside Ce. In our tests it moved some heavy elements' by next to nothing, and Bi's in Bi₂Se₃ by over half.", "The remaining notes are on the crystal's structure and ground state.", "The gap of a halide in r²SCAN is typically 25 to 35% too narrow, by our tests."], "caution": "Some of these results are doubtful; see the notes after them.", "structure": {"cell": {"a": 4.542, "b": 7.434, "c": 9.381}, "sites": [["K", "2a", 0, 0, 0], ["Ce", "2c", 0.5, 0.5, 0], ["F", "2d", 0.5, 0, 0.5], ["F", "4h", 0, 0.287, 0.5], ["F", "4i", 0, 0, 0.2758]], "relaxed_in": "r²SCAN", "starting_structure": "a calculated one from the Alexandria database"}, "values": {"sites": {"K": {"Vzz_1e21_V_per_m2": 2.56, "asymmetry": 0.35, "Vzz_axis": "along b", "isotope": "39K", "quadrupole_coupling_size_MHz": 3.74, "highest_NQR_line_MHz": 1.91}, "Ce": {"Vzz_1e21_V_per_m2": 14.7, "asymmetry": 0.26}, "F1": {"Vzz_1e21_V_per_m2": 4.08, "asymmetry": 0.35}, "F2": {"Vzz_1e21_V_per_m2": -2.63, "asymmetry": 0.87}, "F3": {"Vzz_1e21_V_per_m2": 3.16, "asymmetry": 0.35}}}, "ground_state": {"method": "r²SCAN", "program": "dft", "energy_above_hull_meV_per_atom": 108, "magnetic_order": "none"}, "notes_on_the_results": {"notes": ["Where the asymmetry is near 1, Vzz's sign and axis say little."]}, "run_times": {"this_property": ["r²SCAN single point with electric field gradients (7 atoms, 256 k-points): 23 s on 4 vCPUs (Intel Xeon)."]}}